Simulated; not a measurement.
{"formula": "Pd8Si2Te", "space_group": "C2/m", "property": "Bader charges", "method": {"name": "r²SCAN, with Bader's analysis of the density", "program": "our DFT code", "known_error": "In our tests on over 100 crystals, our DFT code's and VASP's mean charges of an element differed by 0.01 e in the median, and by about 0.3 e at most, in perchlorates, where our DFT code's match a calculation with all the electrons."}, "notes": ["Sites are numbered by element in the order of the structure's list, and are given only where an element's atoms differ by 0.05 e or more.", "A Bader charge is not an oxidation state: in a salt it's usually smaller, and in an alloy it also counts how the atoms share the space.", "Our own script averages the atoms' charges, and gives any maximum of the density on a bond between two like atoms of a non-metal or metalloid to those atoms.", "Electrons between the atoms, as in an electride, count as an atom's unless the density has a maximum there.", "The values leave out spin–orbit coupling."], "structure": {"cell": {"a": 15.013, "b": 3.898, "c": 6.204, "beta": 110.23}, "sites": [["Pd", "4i", 0.0953, 0, 0.4707], ["Pd", "4i", 0.1775, 0, 0.9564], ["Pd", "4i", 0.2966, 0, 0.682], ["Pd", "4i", 0.4607, 0, 0.2541], ["Si", "4i", 0.3114, 0, 0.3096], ["Te", "2a", 0, 0, 0]], "relaxed_in": "r²SCAN", "starting_structure": "a calculated one from the Alexandria database"}, "values": {"mean_charges_e": {"Pd": -0.27, "Si": 0.95, "Te": 0.23}, "charges_of_unlike_sites_e": {"Pd1": -0.23, "Pd2": -0.3, "Pd3": -0.27, "Pd4": -0.27}, "mean_basin_volumes_Å3": {"Pd": 16.2, "Si": 9.9, "Te": 20.7}}, "ground_state": {"method": "r²SCAN", "program": "our DFT code", "energy_above_hull_meV_per_atom": 16, "magnetic_order": "none"}, "run_times": {"this_property": ["Our DFT code, r²SCAN single point with Bader charges (11 atoms, 560 k-points): 15 s on 16 vCPUs (AMD EPYC)."]}}